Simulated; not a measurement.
{"material": "amorphous SiO₂/largely crystalline HfO₂ with an oxide layer of 75% Ba and 25% V", "family": "dipole layers between amorphous silica and largely crystalline hafnia", "design": {"dopant": "V", "codopant": "Ba", "share": 75}, "added_cations_1e14_per_cm2": {"Ba": 5.44, "V": 1.81}, "method": "Learned potentials made this structure. NEP89 quenched the two films, and PET-MAD relaxed them, and then, with every mass set to 25 u, melted the middle of the stack at 5000 K, held it at 3200 K for 4.5 ps, cooled it to 1400 K in 9 ps and then to 100 K, and relaxed it. r²SCAN at 500 eV (PAW, Γ point, dipole correction) then relaxed it for up to 12 steps, towards 0.12 eV/Å. Atoms tagged 0 stayed where the potentials put them, and those tagged 2 moved as one body. The undoped stacks' and crystalline oxides' values were calculated beforehand in the DFT code, with the same PAW files. A threshold shift is the vacuum step of a blank, which is the same stack with a layer of HfO₂, less this stack's.", "check_against_measurements": "This method missed its check: for six elements, differences between mean shifts were 0.32 V off, where 0.25 was allowed and predicting no change gives 0.44. That supports a large change's direction, and not its size. The other quantities are unchecked. No measured shift was compared for Ba. No measured shift was compared for V.", "limits": "There is no silicon channel, gate metal or fixed charge, and the layer was put at the interface by hand. The potentials have no explicit long-range electrostatics. PET-MAD's energies favour large dipoles more than r²SCAN's do, so it probably exaggerates differences between layers. The slab's free faces can set its gap. The melt's height is fixed by an assumed volume for each oxide, which the added thickness mostly repeats.", "note": "This is one small glass. Its step scatters from glass to glass by 0.6 to 1.2 V, depending on the layer, so only the mean of many is a prediction. A state's shares are as the DFT code divides it among the atoms, and another division would give other shares.", "zero_of_the_shifts": "The blank only adds HfO₂ to HfO₂, which should shift nothing, yet its vacuum step lies 0.26 ± 0.05 V from that of the stack with no layer, for an unknown cause. So the zero of these shifts is unsure by about that much, and those from the blank were mostly more negative than the measured ones.", "threshold_shift_of_all_cells_V": {"mean": -1.229, "standard_error": 0.091, "cells": 128, "mean_from_the_stack_with_no_layer": -0.965}, "r2SCAN": {"vacuum_step_hafnia_less_silica_eV": 0.048, "slab_gap_eV": 2.433, "highest_filled_state_shares": {"O": 0.95, "Si": 0.0, "Hf": 0.04, "Ba": 0.0, "V": 0.0}, "lowest_empty_state_shares": {"O": 0.28, "Si": 0.01, "Hf": 0.02, "Ba": 0.01, "V": 0.7}, "threshold_shift_V": -1.636, "largest_force_left_eV_per_angstrom": 0.997, "dopants": {"Ba": {"effective_coordination_number": 5.41, "oxygen_bond_angstrom": 2.676, "share_of_its_oxygens_on_Si": 0.38, "share_of_its_oxygens_on_Hf": 0.46}, "V": {"effective_coordination_number": 3.83, "oxygen_bond_angstrom": 1.711, "share_of_its_oxygens_on_Si": 0.12, "share_of_its_oxygens_on_Hf": 0.38}}, "Si_O_Si_bridges": 45, "oxygens_on_one_Si": 6, "O_O_bonds": 0}, "structure_from_the_learned_potentials": {"cell_angstrom": [10.5, 10.5, 30.0], "elements": "O Si O O Si O O O O O O O Si Si O O Si Si O O Si O O O O O O Si Si O Si Si O Si Si Si O Si O O O Si Si O O O O O Si Si O O Si Si O O O O O O Si O O O O Si O O O O Si O O O O Hf O O Hf O O O O O O O Hf O O O O O O Hf O O O O Hf O O O Hf Hf O O Hf Hf O O O O O O O O Hf O Hf O Hf Hf O Hf O Hf O Hf O Hf Hf O Hf O O Hf O Hf Hf O O Hf O Hf Ba O O O Ba Ba O O Ba V O Ba V O O O O O Ba", "tags": "1110101000100111000001001001111110110001010111110001001000010100101100101222221122111122212121221122121111222111111212221222212121112121222112111111111111111111111", "positions_angstrom": [[2.18, 3.877, 10.417], [10.079, 6.525, 12.704], [6.36, 1.11, 12.417], [10.174, 3.996, 5.384], [4.944, 0.963, 11.617], [6.128, 1.006, 5.862], [5.276, 1.439, 10.071], [4.032, 7.667, 8.485], [0.287, 7.834, 7.7], [8.171, 8.088, 8.049], [8.844, 1.751, 12.484], [9.475, 1.37, 5.775], [5.433, 10.312, 6.756], [3.317, 4.799, 9.662], [9.893, 8.644, 10.052], [0.283, 7.985, 12.51], [9.619, 8.668, 8.45], [2.504, 10.096, 7.018], [2.319, 4.42, 5.762], [2.261, 8.677, 6.216], [0.765, 8.012, 6.155], [6.923, 7.006, 10.089], [1.303, 0.606, 6.645], [10.314, 9.224, 5.544], [8.682, 6.658, 11.937], [5.412, 8.695, 6.438], [7.575, 3.194, 5.686], [10.408, 1.293, 12.602], [4.832, 8.488, 12.303], [4.687, 4.612, 10.507], [7.126, 6.993, 11.676], [7.484, 1.983, 11.638], [10.118, 4.036, 9.973], [4.936, 7.294, 7.181], [5.534, 4.436, 11.936], [0.727, 4.045, 11.123], [6.409, 2.52, 7.988], [6.594, 1.3, 9.049], [6.242, 6.45, 7.628], [0.377, 1.119, 14.096], [8.523, 5.543, 8.608], [0.524, 8.918, 11.193], [10.264, 0.127, 6.429], [7.821, 1.421, 10.102], [0.674, 2.63, 11.942], [9.803, 6.14, 14.235], [6.267, 5.826, 12.359], [6.504, 8.339, 12.312], [9.132, 2.937, 6.092], [0.816, 5.0, 6.016], [6.099, 10.469, 8.239], [1.996, 8.579, 10.646], [6.217, 2.586, 6.363], [9.75, 4.507, 8.482], [4.183, 8.213, 13.714], [9.269, 3.171, 7.696], [0.504, 5.069, 7.614], [4.152, 6.164, 6.305], [0.719, 6.55, 5.452], [4.292, 7.536, 11.083], [3.755, 4.588, 6.535], [2.539, 6.207, 9.765], [2.544, 9.824, 8.61], [3.454, 4.271, 8.099], [0.53, 5.318, 12.095], [7.463, 6.754, 8.621], [6.861, 3.477, 11.575], [3.652, 1.756, 12.046], [3.888, 0.28, 6.615], [4.923, 3.544, 6.036], [3.198, 7.698, 9.899], [9.679, 10.195, 7.892], [1.482, 7.762, 20.793], [2.827, 2.497, 22.596], [0.102, 2.488, 22.791], [4.232, 7.738, 23.086], [2.86, 0.74, 24.547], [8.111, 0.74, 24.547], [10.403, 4.418, 19.059], [9.985, 4.963, 16.814], [0.095, 5.985, 22.795], [8.105, 4.239, 24.562], [6.664, 7.743, 20.74], [1.474, 4.093, 20.391], [3.271, 4.224, 16.24], [9.419, 7.786, 16.579], [9.478, 4.235, 23.086], [2.856, 4.237, 24.557], [0.421, 0.734, 24.606], [9.371, 2.495, 18.922], [2.819, 5.983, 22.599], [2.966, 1.554, 16.419], [8.069, 5.983, 22.601], [7.825, 6.028, 20.534], [8.078, 2.499, 22.601], [0.102, 9.483, 22.787], [6.707, 4.242, 20.893], [3.835, 9.153, 18.758], [1.569, 2.488, 24.179], [8.108, 7.736, 24.552], [1.164, 6.103, 18.922], [5.667, 7.743, 24.616], [5.264, 7.67, 19.151], [10.327, 0.558, 19.028], [3.784, 2.903, 18.753], [3.994, 4.233, 20.971], [4.232, 4.239, 23.086], [6.82, 2.491, 24.183], [5.348, 9.488, 22.794], [3.982, 7.723, 20.897], [9.261, 0.652, 20.888], [1.114, 9.338, 18.836], [9.033, 9.331, 18.913], [1.362, 6.853, 15.922], [6.558, 9.279, 18.849], [0.417, 7.736, 24.611], [5.373, 4.342, 19.397], [5.671, 0.739, 24.609], [9.483, 7.734, 23.083], [5.664, 4.239, 24.615], [7.675, 8.831, 17.212], [4.237, 0.741, 23.082], [2.856, 7.736, 24.554], [6.815, 5.988, 24.186], [5.353, 2.492, 22.793], [7.849, 2.52, 20.381], [5.345, 5.991, 22.8], [2.686, 9.478, 20.333], [2.826, 9.487, 22.598], [2.594, 5.993, 20.425], [10.496, 7.716, 19.424], [6.484, 5.936, 18.964], [1.568, 9.484, 24.178], [1.186, 3.21, 17.798], [8.078, 9.486, 22.599], [2.745, 2.465, 20.56], [0.414, 4.235, 24.612], [9.488, 0.736, 23.081], [6.818, 9.488, 24.18], [3.863, 0.73, 20.928], [1.518, 0.991, 20.029], [1.564, 5.983, 24.183], [6.62, 2.937, 18.689], [7.712, 9.585, 20.543], [5.3, 0.771, 18.044], [3.976, 5.947, 18.945], [7.373, 0.04, 16.442], [0.365, 0.018, 11.618], [1.498, 9.66, 16.011], [8.884, 2.119, 16.06], [4.667, 4.136, 13.226], [4.518, 9.927, 11.639], [2.687, 2.859, 13.972], [2.765, 3.016, 17.269], [6.76, 0.839, 20.466], [4.703, 6.345, 15.219], [10.281, 6.394, 15.954], [9.168, 6.115, 19.031], [10.367, 0.592, 17.083], [9.261, 4.284, 20.853], [6.041, 7.72, 16.967], [9.227, 7.756, 21.002], [2.299, 1.255, 9.893]]}, "structure_after_r2SCAN": {"cell_angstrom": [10.5, 10.5, 30.0], "elements": "O Si O O Si O O O O O O O Si Si O O Si Si O O Si O O O O O O Si Si O Si Si O Si Si Si O Si O O O Si Si O O O O O Si Si O O Si Si O O O O O O Si O O O O Si O O O O Si O O O O Hf O O Hf O O O O O O O Hf O O O O O O Hf O O O O Hf O O O Hf Hf O O Hf Hf O O O O O O O O Hf O Hf O Hf Hf O Hf O Hf O Hf O Hf Hf O Hf O O Hf O Hf Hf O O Hf O Hf Ba O O O Ba Ba O O Ba V O Ba V O O O O O Ba", "tags": "1110101000100111000001001001111110110001010111110001001000010100101100101222221122111122212121221122121111222111111212221222212121112121222112111111111111111111111", "positions_angstrom": [[2.31, 3.805, 10.403], [10.245, 6.441, 12.666], [6.479, 1.113, 12.438], [10.174, 3.996, 5.384], [5.052, 0.868, 11.696], [6.128, 1.006, 5.862], [5.318, 1.441, 10.138], [4.032, 7.667, 8.485], [0.287, 7.834, 7.7], [8.171, 8.088, 8.049], [8.98, 1.615, 12.387], [9.475, 1.37, 5.775], [5.433, 10.312, 6.756], [3.42, 4.744, 9.66], [9.956, 8.592, 10.034], [0.402, 7.912, 12.44], [9.619, 8.668, 8.45], [2.504, 10.096, 7.018], [2.319, 4.42, 5.762], [2.261, 8.677, 6.216], [0.765, 8.012, 6.155], [6.996, 6.992, 10.112], [1.303, 0.606, 6.645], [10.314, 9.224, 5.544], [8.827, 6.505, 11.921], [5.412, 8.695, 6.438], [7.575, 3.194, 5.686], [10.558, 1.232, 12.493], [5.044, 8.379, 12.336], [4.851, 4.535, 10.379], [7.282, 6.868, 11.68], [7.613, 1.89, 11.584], [10.198, 4.061, 9.949], [4.936, 7.294, 7.181], [5.695, 4.296, 11.792], [0.839, 4.002, 11.062], [6.409, 2.52, 7.988], [6.594, 1.3, 9.049], [6.242, 6.45, 7.628], [0.626, 1.122, 13.945], [8.523, 5.543, 8.608], [0.628, 8.861, 11.136], [10.264, 0.127, 6.429], [7.866, 1.308, 10.042], [0.763, 2.564, 11.798], [10.048, 6.085, 14.218], [6.398, 5.676, 12.299], [6.702, 8.18, 12.388], [9.132, 2.937, 6.092], [0.816, 5.0, 6.016], [6.099, 10.469, 8.239], [2.118, 8.526, 10.628], [6.217, 2.586, 6.363], [9.75, 4.507, 8.482], [4.449, 8.099, 13.778], [9.269, 3.171, 7.696], [0.504, 5.069, 7.614], [4.152, 6.164, 6.305], [0.719, 6.55, 5.452], [4.409, 7.433, 11.142], [3.755, 4.588, 6.535], [2.645, 6.139, 9.82], [2.544, 9.824, 8.61], [3.454, 4.271, 8.099], [0.697, 5.25, 12.057], [7.463, 6.754, 8.621], [7.055, 3.404, 11.436], [3.691, 1.455, 12.211], [3.888, 0.28, 6.615], [4.923, 3.544, 6.036], [3.315, 7.612, 9.961], [9.679, 10.195, 7.892], [2.64, 6.801, 20.351], [3.997, 1.536, 22.234], [1.272, 1.528, 22.429], [5.402, 6.777, 22.724], [4.03, -0.221, 24.185], [9.281, -0.22, 24.185], [11.61, 3.43, 18.808], [10.973, 4.043, 16.056], [1.265, 5.024, 22.433], [9.275, 3.279, 24.2], [7.828, 6.78, 20.395], [2.662, 3.153, 20.074], [4.55, 3.373, 15.964], [10.881, 6.88, 16.743], [10.648, 3.275, 22.724], [4.025, 3.276, 24.194], [1.591, -0.227, 24.244], [10.538, 1.588, 18.617], [3.989, 5.022, 22.237], [4.069, 0.702, 16.072], [9.239, 5.022, 22.239], [9.003, 5.063, 20.178], [9.248, 1.538, 22.238], [1.272, 8.523, 22.425], [7.882, 3.269, 20.514], [4.958, 8.161, 18.37], [2.739, 1.527, 23.816], [9.278, 6.775, 24.19], [2.332, 5.132, 18.505], [6.837, 6.782, 24.254], [6.426, 6.697, 18.82], [11.469, -0.389, 18.666], [4.948, 1.95, 18.4], [5.185, 3.277, 20.6], [5.401, 3.279, 22.724], [7.99, 1.53, 23.821], [6.518, 8.527, 22.432], [5.141, 6.774, 20.532], [10.403, -0.271, 20.542], [2.25, 8.427, 18.481], [10.153, 8.437, 18.586], [2.294, 5.735, 14.974], [7.697, 8.305, 18.49], [1.587, 6.776, 24.249], [6.554, 3.38, 19.019], [6.841, -0.221, 24.246], [10.653, 6.773, 22.721], [6.834, 3.279, 24.253], [8.811, 7.855, 16.886], [5.407, -0.22, 22.72], [4.026, 6.775, 24.191], [7.985, 5.028, 23.824], [6.522, 1.531, 22.431], [9.01, 1.548, 20.056], [6.515, 5.03, 22.438], [3.824, 8.517, 19.957], [3.996, 8.526, 22.236], [3.756, 5.055, 20.049], [11.62, 6.752, 18.963], [7.656, 4.986, 18.613], [2.738, 8.523, 23.816], [2.33, 2.441, 17.331], [9.248, 8.526, 22.237], [3.946, 1.501, 20.213], [1.584, 3.274, 24.25], [10.658, -0.225, 22.719], [7.988, 8.527, 23.818], [5.02, -0.242, 20.552], [2.687, 0.105, 19.606], [2.734, 5.023, 23.82], [7.788, 1.965, 18.292], [8.86, 8.631, 20.196], [6.396, -0.221, 17.694], [5.136, 4.993, 18.572], [8.47, -0.974, 16.115], [0.493, -0.047, 11.526], [2.697, 8.856, 15.762], [9.669, 1.361, 16.062], [4.814, 3.911, 13.034], [4.857, 9.792, 11.583], [2.72, 2.89, 14.038], [3.949, 2.145, 16.922], [7.905, -0.118, 20.087], [5.363, 5.769, 15.005], [11.221, 5.606, 15.544], [10.338, 5.045, 18.659], [11.456, -0.231, 16.747], [10.443, 3.318, 20.555], [7.18, 6.757, 16.596], [10.406, 6.77, 20.595], [2.481, 1.204, 9.963]]}, "run_times": ["melt and quench of 2 cells with the learned potential PET-MAD, 64 runs (163 atoms): 2,195 to 5,053 s each on 4 vCPUs (AMD EPYC, Intel Xeon).", "r²SCAN relaxation, 128 runs (163 atoms): 127 to 901 s each on 16 vCPUs (AMD EPYC, Intel Xeon).", "HSE06 single point, 4 runs (163 atoms): 440 to 866 s each on 16 vCPUs (AMD EPYC, Intel Xeon)."]}